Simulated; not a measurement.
{"formula": "Sr2CuNpO6", "space_group": "C2/m", "property": "Bader charges", "method": {"name": "r²SCAN+U (U = 3 eV on Cu), with Bader's analysis of the density", "program": "our DFT code", "known_error": "In our tests on over 100 crystals, our DFT code's and VASP's mean charges of an element differed by 0.01 e in the median, and by about 0.3 e at most, in perchlorates, where our DFT code's match a calculation with all the electrons."}, "notes": ["A Bader charge is not an oxidation state: in a salt it's usually smaller, and in an alloy it also counts how the atoms share the space.", "Our own script averages the atoms' charges, and gives any maximum of the density on a bond between two like atoms of a non-metal or metalloid to those atoms.", "The values leave out spin–orbit coupling.", "The remaining notes are on the crystal's structure and ground state.", "A partly filled 5f shell has several states in r²SCAN, and a calculation can end in one that is up to 0.1 eV per atom above the lowest, with another gap and another ranking of the magnetic orders.", "The ground state's moments on neptunium are the spins alone, without the orbital moments that spin–orbit coupling brings. The real moments on neptunium, and their order, may be quite different, or they may vanish.", "r²SCAN puts the filled 5f levels of neptunium too high and the empty ones too low, so the real gap may be much wider than r²SCAN's, as it was by 1.5 to 2 eV in our tests of three dioxides.", "With spin–orbit coupling a gap in r²SCAN+U is usually too narrow, so it needn't be nearer the real one than the gap without.", "r²SCAN+U can choose the wrong magnetic order, or give one to a crystal that really has none."], "values": {"mean_charges_e": {"Sr": 1.64, "Cu": 1.23, "Np": 2.71, "O": -1.2}, "mean_basin_volumes_Å3": {"Sr": 16.6, "Cu": 9.4, "Np": 13.6, "O": 13.6}}, "structure": {"cell": {"a": 10.209, "b": 5.606, "c": 5.691, "beta": 122.01}, "sites": [["Sr", "4i", 0.2552, 0, 0.777], ["Cu", "2a", 0, 0, 0], ["Np", "2d", 0, 0.5, 0.5], ["O", "4i", 0.2765, 0, 0.3617], ["O", "8j", 0.0458, 0.2434, 0.803]], "relaxed_in": "r²SCAN+U (U = 3 eV on Cu)", "starting_structure": "a calculated one from the Alexandria database"}, "ground_state": {"method": "r²SCAN+U", "program": "our DFT code", "energy_above_hull_meV_per_atom": 29, "magnetic_order": "antiferromagnetic"}, "run_times": {"this_property": ["Our DFT code, r²SCAN+U single point with Bader charges (20 atoms, 150 k-points, spin-polarised): 54 s on 16 vCPUs (Intel Xeon)."]}}